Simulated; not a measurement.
{"formula": "Na4U3HfN8", "space_group": "R-3m", "property": "effective masses", "method": {"name": "r²SCAN without spin–orbit coupling or phonons, as the bare bands' conductivity masses, averaged over each edge's carriers at 300 K", "program": "The DFT code and BoltzTraP2 26.3.1"}, "notes": ["A carrier's mass is the harmonic mean over directions.", "The distance to the next band is the least at one k-point, among the states within 0.1 eV of the edge.", "The masses are averaged over magnetic domains.", "The moments are held in their order, which a real crystal may have lost at 300 K. Another order, even of nearly the same energy, can halve or double a heavy mass.", "Values are capped at 50 mₑ. A heavier mass is only rough, and the interpolation's noise can make it far too light.", "The calculated cell is nearly 8 copies of a smaller one. That folds the bands, so the next band can be the same one, brought from another wavevector.", "In reality an actinide's 5f bands are much changed by spin–orbit coupling and by correlation, which are left out, so the figures for any edge that is made of them are only a rough guide.", "The remaining notes are on the crystal's structure and ground state.", "A partly filled 5f shell has several states in r²SCAN, and a calculation can end in one that is up to 0.1 eV per atom above the lowest, with another gap and another ranking of the magnetic orders. In our tests against measurement, r²SCAN bound U₂N₃ too strongly, by 0.12 to 0.15 eV per atom, though it had UN's formation energy right.", "The ground state's moments on uranium are the spins alone, without the orbital moments that spin–orbit coupling brings. The real moments on uranium, and their order, may be quite different, or they may vanish.", "r²SCAN puts the filled 5f levels of uranium too high and the empty ones too low, so the real gap may be much wider than r²SCAN's.", "The ground state's band edges weren't searched for again with spin–orbit coupling, so its gap with that may be too wide. The ground state's two gaps alone don't show whether spin–orbit coupling has inverted the bands.", "With spin–orbit coupling a gap in r²SCAN is usually too narrow, unless the bands are inverted, so it needn't be nearer the real one than the gap without.", "r²SCAN can choose the wrong magnetic order, or give one to a crystal that really has none."], "caution": "Some of these results are doubtful; see the notes after them.", "structure": {"cell": {"a": 6.866, "c": 16.903}, "sites": [["Na", "3a", 0, 0, 0], ["Na", "9e", 0.5, 0, 0], ["U", "9d", 0.5, 0, 0.5], ["Hf", "3b", 0, 0, 0.5], ["N", "6c", 0, 0, 0.229], ["N", "18h", 0.1662, 0.8338, 0.1048]], "relaxed_in": "r²SCAN", "starting_structure": "a calculated one from the Alexandria database"}, "values": {"electron_mass_mₑ": 20, "electron_masses_by_direction_mₑ": {"in the ab plane": 14, "along c": "over 50"}, "electron_density_of_states_mass_mₑ": 16, "effective_density_of_conduction_states_at_300_K_per_cm3": 1.6e+21, "distance_to_the_next_conduction_band_of_its_spin_eV": 0.0, "hole_mass_mₑ": 49, "hole_masses_by_direction_mₑ": {"in the ab plane": 48, "along c": 49}, "hole_density_of_states_mass_mₑ": 26, "effective_density_of_valence_states_at_300_K_per_cm3": 3.3e+21, "distance_to_the_next_valence_band_of_its_spin_eV": 0.0}, "ground_state": {"method": "r²SCAN", "program": "dft", "energy_above_hull_meV_per_atom": 8, "magnetic_order": "antiferromagnetic"}, "notes_on_the_results": {"notes": ["Electrons: 13.8 mₑ in the ab plane and 170 along c, with a harmonic mean of 19.9. Their density-of-states mass, with all bands and valleys, is 15.8 mₑ. At the edge's own wavevector, the next band of its spin lies 0.06 eV higher. Among the states within 0.1 eV of the edge, that vertical distance falls to zero.", "The gap of these bands, 0.56 eV, is well under HSE06's, 2.52, so their edges may be other states than the real ones, or have other shapes.", "The remaining notes are on the crystal's structure and ground state.", "In its magnetic order, a distortion strains the crystal by up to 0.3% and shifts atoms by up to 0.05 Å, which is averaged out in the structure that is given."], "on_the_method": {"known_error": "We have no test on magnets or on bands as narrow as its electrons' and holes', whose masses depend strongly on the functional, and whose real carriers often hop as small polarons."}}, "run_times": {"this_property": ["r²SCAN single point with band energies, 4 runs (32 atoms, 512 k-points, spin-polarised): from 6.8 min (bands at 34 k-points) to 17 min (bands at 155 k-points) on 16 vCPUs (Intel Xeon), summing to 52 min.", "BoltzTraP2, band interpolation and Boltzmann transport (32 atoms, 18 bands, 149 irreducible k-points): 5 s on 4 vCPUs (Intel Xeon).", "Together these used 14 vCPU-hours."]}}